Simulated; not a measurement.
{"material": "amorphous Zr₅₄Nb₄₆", "family": "amorphous metals", "design": {"base": "Zr", "second": "Nb", "second_percent": 46, "third": null, "third_percent": 0, "fourth": null, "fourth_percent": 0}, "nominal_atomic_percent": {"Nb": 46.0, "Zr": 54.0}, "method": "One cell of this glass, which learned potentials quenched from the melt and DFT then relaxed. One cell's values scatter about the glass's. So fast a quench leaves more disorder than a real glass has, and the composition may really crystallise or unmix. VASP then calculated the cells in r²SCAN at one k-point, without spin. A cell counts as relaxed if no force is over 0.15 eV/Å. For the moduli, our DFT code relaxed the atoms of this cell further, to a tolerance of 0.01 eV/Å, in r²SCAN at one k-point, at VASP's volume and with spin treated as in VASP. No atom moved by more than 0.08 Å. Our DFT code then relaxed the atoms again under each of six strains, at ±1%. A cell gives no moduli if an atom then moves by over 0.15 Å. One k-point is coarse for a metal, so a finer mesh could move the moduli either way. The moduli are Voigt's averages, an upper bound. Neighbours are counted within the mean of their solid-angle shells, and their means are over the atoms. The mean bond length averages each kind of bond's median. The formation energy is from the elements' crystals and molecules, whose runs had their own cutoff and k-meshes, with no correction.", "check_against_measurements": {"summary": "Against measurements on amorphous metals, this method's mean error, and its root-mean-square error in a change, were: density 3% high and 9% (31 cases); Young's modulus 9% low and 17% (58 cases, and 2 with no value). Over amorphous materials of all sorts, they were 1% high and 2% for 50 bond lengths, and 1% high and 13% for 53 coordination numbers. No formation energy or thermal conductivity was compared. Magnetisations were compared almost only for alloys rich in Fe, Co and Ni. The spins start parallel, so a dilute alloy can keep a moment here and really be no ferromagnet, as Co₄₅Y₅₅ did, with 0.12 T. Moduli for which DFT relaxed the atoms under strain, as here, weren't compared with measurements. In those that were, a learned potential proposed how the atoms shift, which relaxes them less fully, and so gives stiffer values. So this record's method is probably further below measured moduli, on average, than that comparison shows.", "properties": {"density": {"bar": "missed, with an error in a change of 9%, against a bar of 5.5% and 80% for predicting no change", "least_change_taken_as_resolved": "10%"}, "Young's modulus": {"bar": "unchecked", "least_change_taken_as_resolved": "22%"}}}, "atoms_in_the_cell": {"Nb": 46, "Zr": 54}, "density_g_per_cm3": 7.277, "youngs_modulus_gpa": 50.391, "mean_coordination": 12.52, "mean_bond_length_angstrom": 3.117, "formation_energy_ev_per_atom": 0.172, "bulk_modulus_gpa": 113.855, "shear_modulus_gpa": 17.666, "failures": [], "structure_from_the_learned_potential": {"cubic_cell_side_angstrom": 12.813, "positions_angstrom": {"Nb": [[2.92, 8.771, 11.543], [5.694, 8.586, 11.133], [10.568, 2.034, 11.101], [0.565, 5.791, 7.011], [4.823, 0.419, 4.943], [6.026, 5.211, 5.394], [1.374, 5.403, 9.579], [10.908, 5.22, 11.709], [11.81, 3.373, 0.587], [1.718, 1.853, 0.572], [8.283, 1.27, 11.687], [5.567, 9.991, 2.847], [6.506, 4.954, 1.503], [10.972, 3.967, 2.99], [12.467, 1.599, 2.863], [1.154, 10.191, 10.091], [7.812, 6.338, 11.996], [11.126, 9.65, 10.207], [4.996, 10.529, 0.204], [10.211, 12.08, 6.052], [7.63, 11.766, 1.497], [10.181, 1.503, 4.753], [7.641, 12.527, 6.824], [2.271, 8.063, 8.762], [4.832, 8.404, 8.4], [12.668, 12.201, 4.885], [4.216, 5.267, 3.259], [6.819, 1.163, 9.421], [9.431, 5.988, 1.6], [0.219, 9.477, 3.135], [2.279, 7.393, 3.233], [12.383, 8.009, 8.248], [1.233, 4.656, 12.235], [2.353, 5.33, 5.134], [8.6, 4.072, 10.156], [9.69, 1.407, 1.633], [5.998, 3.577, 8.476], [2.326, 6.59, 0.628], [8.842, 3.722, 0.316], [0.427, 3.013, 5.096], [10.28, 7.992, 12.355], [5.464, 2.77, 3.558], [1.116, 12.129, 2.241], [10.476, 6.899, 6.684], [12.122, 0.421, 0.384], [9.34, 6.509, 4.447]], "Zr": [[12.171, 12.309, 10.499], [7.622, 8.972, 0.758], [4.129, 11.035, 10.096], [6.722, 6.34, 9.271], [0.426, 2.441, 10.705], [7.038, 2.303, 6.047], [9.496, 9.681, 7.558], [6.908, 7.269, 3.363], [3.828, 5.71, 7.732], [8.274, 9.072, 10.362], [10.833, 4.04, 5.889], [2.051, 0.561, 6.15], [9.301, 2.022, 8.146], [5.737, 10.59, 5.626], [0.163, 7.411, 11.139], [12.337, 6.405, 4.265], [8.335, 9.975, 4.35], [4.376, 12.676, 2.002], [6.974, 11.564, 11.46], [9.872, 6.827, 9.577], [12.356, 6.724, 1.276], [1.241, 4.381, 2.45], [2.682, 9.701, 1.544], [6.588, 10.601, 8.453], [3.905, 3.609, 0.723], [6.675, 1.88, 1.182], [2.796, 10.888, 4.304], [11.22, 9.375, 5.18], [11.421, 4.343, 8.857], [6.18, 3.76, 11.482], [12.044, 1.236, 7.601], [7.285, 7.756, 6.51], [8.379, 4.874, 7.141], [1.554, 3.158, 7.797], [10.669, 11.742, 2.831], [2.144, 12.009, 12.245], [2.01, 0.256, 9.247], [8.215, 3.695, 3.568], [3.128, 10.665, 7.338], [4.706, 0.878, 11.694], [10.247, 8.753, 2.304], [4.913, 7.444, 1.04], [4.726, 0.581, 7.875], [12.636, 10.976, 7.606], [3.99, 6.077, 10.955], [12.619, 9.982, 0.18], [9.843, 11.328, 12.482], [1.361, 8.466, 5.86], [2.644, 1.916, 3.438], [9.401, 12.076, 9.325], [7.577, 0.209, 3.809], [4.03, 3.07, 6.079], [3.453, 3.131, 10.117], [4.348, 7.917, 5.225]]}}, "structure_relaxed_by_dft": {"cubic_cell_side_angstrom": 12.804, "positions_angstrom": {"Nb": [[2.926, 8.675, 11.481], [5.667, 8.573, 11.145], [10.552, 2.071, 11.147], [0.564, 5.876, 7.055], [4.811, 0.428, 4.824], [6.051, 5.284, 5.55], [1.422, 5.458, 9.622], [10.867, 5.224, 11.752], [11.794, 3.362, 0.623], [1.792, 1.823, 0.69], [8.24, 1.212, 11.655], [5.559, 10.013, 2.727], [6.515, 5.028, 1.457], [10.98, 3.951, 2.969], [12.433, 1.566, 2.883], [1.139, 10.202, 10.17], [7.783, 6.321, 11.871], [11.087, 9.587, 10.214], [4.968, 10.405, 0.22], [10.2, 12.105, 6.076], [7.61, 11.803, 1.448], [10.153, 1.507, 4.79], [7.638, 12.545, 6.779], [2.258, 8.097, 8.744], [4.794, 8.358, 8.508], [12.735, 12.161, 4.896], [4.245, 5.259, 3.312], [6.747, 1.077, 9.422], [9.377, 6.005, 1.603], [0.191, 9.426, 3.077], [2.501, 7.42, 3.298], [12.392, 8.098, 8.257], [1.257, 4.686, 12.255], [2.349, 5.352, 5.177], [8.621, 4.074, 10.116], [9.704, 1.409, 1.584], [5.991, 3.55, 8.424], [2.229, 6.598, 0.766], [8.795, 3.747, 0.329], [0.46, 3.011, 5.107], [10.188, 8.019, 12.378], [5.405, 2.825, 3.535], [1.12, 12.094, 2.223], [10.553, 6.922, 6.545], [12.148, 0.426, 0.366], [9.364, 6.503, 4.361]], "Zr": [[12.099, 12.294, 10.447], [7.577, 8.866, 0.782], [4.175, 11.092, 10.083], [6.723, 6.32, 9.067], [0.459, 2.434, 10.792], [7.083, 2.367, 6.012], [9.583, 9.689, 7.619], [6.747, 7.291, 3.471], [3.765, 5.593, 7.835], [8.17, 8.999, 10.278], [10.949, 4.048, 5.891], [2.072, 0.551, 6.224], [9.307, 1.997, 8.216], [5.736, 10.574, 5.42], [0.143, 7.414, 11.15], [12.409, 6.428, 4.182], [8.313, 10.033, 4.369], [4.366, 12.664, 1.947], [6.986, 11.461, 11.459], [9.843, 6.823, 9.481], [12.262, 6.672, 1.271], [1.276, 4.302, 2.481], [2.542, 9.635, 1.403], [6.558, 10.588, 8.313], [3.944, 3.63, 0.673], [6.705, 1.971, 1.211], [2.791, 10.865, 4.242], [11.181, 9.421, 5.135], [11.451, 4.324, 8.936], [6.179, 3.788, 11.393], [12.029, 1.282, 7.578], [7.448, 7.813, 6.456], [8.484, 4.819, 7.063], [1.494, 3.18, 7.851], [10.653, 11.765, 2.853], [2.164, 12.082, 12.211], [1.957, 0.197, 9.175], [8.212, 3.696, 3.582], [3.183, 10.632, 7.309], [4.862, 0.835, 11.824], [10.159, 8.801, 2.335], [4.884, 7.338, 0.956], [4.77, 0.571, 7.753], [12.698, 10.976, 7.605], [4.039, 6.022, 10.989], [12.511, 10.025, 0.184], [9.812, 11.314, 12.53], [1.269, 8.525, 5.79], [2.594, 1.794, 3.519], [9.303, 12.051, 9.325], [7.577, 0.263, 3.773], [3.977, 3.104, 6.068], [3.483, 3.026, 10.156], [4.311, 7.887, 5.549]]}}, "run_times": ["tight r²SCAN relaxation in our DFT code, 6 runs (100 atoms): 42 to 92 s each on 16 vCPUs (AMD EPYC).", "r²SCAN relaxations in our DFT code at a strain of each sign, 20 runs (100 atoms): 58 to 200 s each on 16 vCPUs (AMD EPYC, Intel Xeon)."]}